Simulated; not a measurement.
{"formula": "Sr9Cr5O18", "space_group": "Cmc2_1", "property": "effective masses", "method": {"name": "r²SCAN+U without spin–orbit coupling or phonons, as the bare bands' conductivity masses, averaged over each edge's carriers at 300 K", "program": "The DFT code and BoltzTraP2 26.3.1"}, "notes": ["A carrier's mass is the harmonic mean over directions.", "The distance to the next band is the least at one k-point, among the states within 0.1 eV of the edge.", "A density-of-states mass is that of one band with both spins which would hold as many carriers.", "The moments are held in their order, which a real crystal may have lost at 300 K. Another order, even of nearly the same energy, can halve or double a heavy mass.", "Values are capped at 50 mₑ. A heavier mass is only rough, and the interpolation's noise can make it far too light.", "These masses can depend strongly on the U, and with the same U two codes differed by a quarter in one of our tests. Real carriers in such a crystal may hop as small polarons, which are left out.", "Coordinates of k are in the reciprocal axes of the conventional cell.", "The remaining notes are on the crystal's structure and ground state.", "In our tests on oxides, the gap in r²SCAN with a U missed measured ones by 0.5 eV on average, and was about as often too wide as too narrow.", "r²SCAN+U can choose the wrong magnetic order, or give one to a crystal that really has none."], "caution": "Some of these results are doubtful; see the notes after them.", "structure": {"cell": {"a": 30.098, "b": 5.403, "c": 10.797}, "sites": [["Sr", "4a", 0, -0.0115, 0], ["Sr", "8b", 0.0841, 0.0057, 0.247], ["Sr", "8b", 0.0845, 0.4854, 0.0003], ["Sr", "8b", 0.2033, -0.0002, 0.748], ["Sr", "8b", 0.2059, 0.4845, 0.9976], ["Cr", "4a", 0, 0.4343, 0.7811], ["Cr", "8b", 0.1443, 0.0094, 0.4977], ["Cr", "8b", 0.1536, 0.4995, 0.7478], ["O", "4a", 0, 0.1025, 0.7589], ["O", "4a", 0, 0.4773, 0.9466], ["O", "8b", 0.0525, 0.4611, 0.2274], ["O", "8b", 0.0782, 0.0057, 0.4985], ["O", "8b", 0.145, 0.2436, 0.8686], ["O", "8b", 0.1414, 0.2728, 0.6288], ["O", "8b", 0.1412, 0.2745, 0.3671], ["O", "8b", 0.1461, 0.2444, 0.1263], ["O", "8b", 0.2117, 0.0292, 0.497], ["O", "8b", 0.2129, 0.4987, 0.7483]], "relaxed_in": "r²SCAN+U (U = 1 eV on Cr)", "starting_structure": "a calculated one from the Materials Project"}, "values": {"electron_mass_mₑ": 28, "electron_masses_by_direction_mₑ": {"along c": 18, "along b": 19, "along a": "over 50"}, "electron_density_of_states_mass_mₑ": 10, "effective_density_of_conduction_states_at_300_K_per_cm3": 8.3e+20, "conduction_bottom_at": "near k = (0, 0.22, 0)", "distance_to_the_next_conduction_band_of_its_spin_eV": 0.0, "distance_to_the_conduction_bottom_of_the_other_spin_eV": 1.22, "hole_mass_mₑ": 25, "hole_masses_by_direction_mₑ": {"along b": 13, "along c": 24, "along a": "over 50"}, "hole_density_of_states_mass_mₑ": 6.6, "effective_density_of_valence_states_at_300_K_per_cm3": 4.3e+20, "valence_top_at": "zone-boundary point k = (1, 0, 0)", "distance_to_the_next_valence_band_of_its_spin_eV": 0.0, "distance_to_the_valence_top_of_the_other_spin_eV": 0.1}, "ground_state": {"method": "r²SCAN+U", "program": "dft", "energy_above_hull_meV_per_atom": 0, "magnetic_order": "ferrimagnetic", "kind_of_order_is_decided_in_this_method": false}, "notes_on_the_results": {"notes": ["Electrons, whose edge lies at a point near k = (0, 0.22, 0): 18.4 mₑ along c, 19.3 along b and 850 along a, with a harmonic mean of 28.0. Their density-of-states mass, that of one band with both spins which would hold as many carriers as all their valleys do, is 10.3 mₑ. At the edge's own wavevector, the next band of its spin lies 0.04 eV higher. Among the states within 0.1 eV of the edge, that vertical distance falls to zero. The other spin's edge lies about 1.22 eV higher.", "Holes, whose edge lies at the zone-boundary point k = (1, 0, 0): 12.9 mₑ along b, 24.2 along c and over 6900 along a, with a harmonic mean of 25.2. Their density-of-states mass, that of one band with both spins which would hold as many carriers as all their valleys do, is 6.64 mₑ. At the edge's own wavevector, the next band of its spin lies 0.05 eV lower. Among the states within 0.1 eV of the edge, that vertical distance falls to zero. The other spin's edge lies about 0.10 eV lower.", "HSE06 puts the valence top at zone-boundary point k = (0.5, 0.5, 0), so the holes' masses may differ from these.", "The gap of these bands, 0.49 eV, is well under HSE06's, 2.04, but HSE06 can overstate the gaps of such compounds, so either may be the nearer.", "The real crystal may be a metal, without these band edges.", "The remaining notes are on the crystal's structure and ground state.", "The magnetic order is undecided, since the lowest states are too close to rank with confidence."], "on_the_method": {"known_error": "We have no test on magnets or on bands as narrow as its electrons' and holes', whose masses depend strongly on the functional and the U, and whose real carriers often hop as small polarons."}}, "run_times": {"this_property": ["r²SCAN+U single point with band energies, 8 runs (64 atoms, 60 k-points, spin-polarised): from 4.0 min (bands at 26 k-points) to 16 min (bands at 160 k-points) on 16 vCPUs (Intel Xeon), summing to 75 min.", "BoltzTraP2, band interpolation and Boltzmann transport (64 atoms, 18 bands, 112 irreducible k-points): 4 s on 4 vCPUs (Intel Xeon).", "Together these used 20 vCPU-hours."]}}